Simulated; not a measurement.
{"subject": "A step of wet etching: the Si–N bond of Si(OH)₃–NH₂, attacked in water by HCl, with 3 further water molecules", "context": "The cluster is a free molecule that stands for one site of silicon nitride, with no lattice to hold it. The etchant is met in hydrochloric acid and the SC-2 clean. Clusters and etchants are crossed systematically, so this needn't be a workable etch, and one step's rate isn't a film's etch rate.", "cluster_smiles": "O[Si:1](O)(O)[NH2:2]", "etchant_smiles": "[ClH:3]", "numbered_atoms": "1 is the centre, 2 leaves it, and 3 or an atom like it attacks. Protons on N, O, S and halogens are free to move, so the names are of the starting forms.", "total_charge": 0, "method": {"search": "A learned potential (OrbMol-v2), with a correction for the solvent that we fitted to DFT, searched at random for the complexes, intermediates and saddles, with protons passing directly or by way of the other molecules. It kept only paths on which the named etchant breaks the named bond, though a water may bind the centre too, and which leave the cluster's other bonds whole. So an attack by another of the molecules, on another bond or on a capping group may be faster. Most of that search ran on a quicker network that we taught to copy the potential, which then refined the lowest. All structures are closed shells, so no path by way of radicals, or of the solid's own electrons and holes, was searched.", "structures_and_vibrations": "B3LYP-D4 in PySCF, in a C-PCM continuum of water with SMD's radii (but at least 2 Å for metals), then converged the lowest candidates, followed each saddle downhill to both its ends by relaxations in short steps, and gave the vibrations, by differences of its forces. Its basis is def2-SVP on H to F, and def2-TZVP on heavier atoms without the main groups' f functions, with diffuse functions on N, chalcogens and halogens. Every structure, vibration and energy here is from DFT or beyond. ", "energies": "Final energies are single points by PySCF, in the def2-TZVPD basis with density fitting, in SMD's continuum of water at 25 °C, with SMD18's radii for Br and I and at least 2 Å for each metal. Elements past Kr have def2's scalar-relativistic core potentials, and there is no other relativity, no spin–orbit coupling and no counterpoise correction. The second continuum is C-PCM, with 1.2 times the van der Waals radii (1.32 Å for H, and at least 2.4 Å for metals) and no surface tensions. The values in a vacuum are on the same structures. There most ions with two or more negative charges don't bind their last electrons, which only the basis holds in. CCSD(T) is a composite estimate of its basis limit in a vacuum, with ωB97M-V's solvation energy added: Hartree–Fock in quadruple zeta, MP2's correlation extrapolated from triple and quadruple zeta (both by PySCF), and Psi4's DLPNO-CCSD(T) less its local MP2 in triple zeta, with its normal cut-offs, but for a tight one on pairs and looser ones on triples. The bases are jun-cc-pV(n+d)Z for H, B to F and Al to Cl, cc-pwCVnZ for the d block, and aug-cc-pwCVnZ less its highest diffuse shell for the heavier p block, with core potentials from Cu on. The d block's outer cores and the heavier p block's d shells are correlated, and other cores are frozen. On 14 small reactions of ours, the local approximation was 0.014 eV (0.6% of their mean size) from canonical CCSD(T) on average, and at most 0.04 eV (3%), and bound every complex a little too weakly.", "charges_and_bond_orders": "Charges, Wiberg's bond orders (both in intrinsic atomic orbitals) and frontier levels are ωB97M-V's in SMD. Atoms are numbered by their lines in that point's own structure, and angles are in degrees.", "free_energies": "A free energy adds to each method's energy the zero-point and thermal terms of a rigid rotor and harmonic oscillator, with Grimme's free-rotor entropy for soft modes, at 1 mol/L. Each state is the lowest arrangement that was found for it, with no symmetry number or entropy of conformers, so values are for one bond. Changes of conformer and of hydrogen bonds, the moves of protons away from an intermediate's centre or within the reactants' and products' complexes, and a metal's uptake of water are all taken to be fast.", "barriers_and_rates": "The barrier is the largest rise in free energy along the path, from the separate reactants, their complex, or any intermediate that is reached before that rise's top. B3LYP-D4, with estimated thermal terms, judges which minima off the path are so reached. But where such a minimum seemed deep enough to raise the barrier, and its way in lay within about 30 kJ/mol of that top, ωB97M-V at 25 °C settles it for all methods. Every method's barrier is along the path that is lowest by ωB97M-V, which needn't be its own lowest. Rates are Eyring's, with no tunnelling or recrossing. The continuum is that of pure water at 25 °C at every temperature, which is a rough stand-in for a hot or concentrated bath, and its own entropy is counted in the energy. Bringing molecules together costs a gas's entropy here, so a barrier from the separate reactants probably grows too fast with temperature, by roughly 15 kJ/mol in 100 K, and these rates give no reliable activation energy."}, "known_errors": "These calculations missed their check against measurements, in every method. On 31 measured rates of molecules in water, ωB97M-V's barriers are 13 kJ/mol (17%) off on average, which is over a hundredfold in rate. It orders 49 of 53 clearly different pairs of molecules' rates rightly, but its differences are about as far off as the measured ones are large. Against 19 etch rates of Si, Ge and their compounds, each taken as one site's barrier, it's 27 kJ/mol (30%) off, and orders only 16 of 21 clear pairs rightly, so it doesn't predict selectivities. Its 22 activation energies are 30 kJ/mol (51%) too low on average. No molecule tested an oxidation, fluoride's attack on Si, or any bond of Si or Ge but Si–O, and nothing tested HfO₂, ZrO₂, a low-k film or any III–V compound but AlN. For Si–N bonds, ωB97M-V's barriers are 38 kJ/mol (40%) too low on average against six etch rates of silicon nitride, and they wrongly make it faster than silica in dilute HF. In our own tests, three new searches in place of the one, with an earlier and less thorough way of following them up, moved 102 barriers by 4 kJ/mol (6%) on average, 13 of them by over 10, and by at most 26. Converging and vibrating the structures again in a triple-zeta basis on every atom moved 21 smaller cases' barriers by 1.2 kJ/mol (1.4%) on average, and by at most 4. The forces leave out the grid's response. Adding it, on a finer grid, moved 34 structures' free energies by 0.3 kJ/mol on average (0.4% of a typical barrier), and by at most 3.", "separate_reactants": {"about": "The zero of every level is the cluster alone at 1 mol/L, and the etchant together with its waters at 1 mol/L, each in the continuum. That leaves out the coming together of Cl⁻ and H₃O⁺ from a dilute bath, whose free energy is +22 kJ/mol by ωB97M-V at 1 mol/L, from three waters round each.", "cluster": {"centre": "Si2", "centre's_charge": 1.91, "centre's_neighbours": [{"atoms": "Si2–N1", "group": "NH₂, which leaves", "length_ang": 1.694, "bond_order": 0.83, "charge": -1.07, "hydrogen_bonds_accepted": 0}, {"atoms": "Si2–O3", "group": "OH", "length_ang": 1.649, "bond_order": 0.73, "charge": -0.92, "hydrogen_bonds_accepted": 0, "angle_from_the_leaving_atom": 118}, {"atoms": "Si2–O4", "group": "OH", "length_ang": 1.646, "bond_order": 0.74, "charge": -0.92, "hydrogen_bonds_accepted": 0, "angle_from_the_leaving_atom": 104}, {"atoms": "Si2–O5", "group": "OH", "length_ang": 1.644, "bond_order": 0.73, "charge": -0.92, "hydrogen_bonds_accepted": 0, "angle_from_the_leaving_atom": 111}], "highest_filled_eV": -10.012, "lowest_empty_eV": 0.642}, "etchant_with_its_waters": {"molecules": "Cl⁻ + H₃O⁺ + 2 H₂O", "highest_filled_eV": -9.665}}, "mechanism": "associative: the centre takes a new group, and the bond breaks afterwards", "lowest_path_found": [{"point": "the reactants' complex", "molecules": "SiH₆NO₃⁺ + Cl⁻ + 3 H₂O", "free_energy_at_25_C_kJ_per_mol": {"ωB97M-V": -26.2, "PBE0-D3(BJ)": -31.2, "r²SCAN-D4": -29.9, "LC-ωPBE-D3(BJ)": -25.9, "CCSD(T)": -30.4, "ωB97M-V in C-PCM": -33.2}, "energy_without_thermal_terms_by_ωB97M-V_kJ_per_mol": -90.7, "centre": "Si2", "centre's_charge": 1.95, "centre's_neighbours": [{"atoms": "Si2–N5", "group": "NH₃, which leaves", "length_ang": 1.836, "bond_order": 0.52, "charge": -0.81, "hydrogen_bonds_accepted": 0}, {"atoms": "Si2–O1", "group": "OH", "length_ang": 1.62, "bond_order": 0.79, "charge": -0.9, "hydrogen_bonds_accepted": 0, "angle_from_the_leaving_atom": 107}, {"atoms": "Si2–O3", "group": "OH", "length_ang": 1.607, "bond_order": 0.82, "charge": -0.93, "hydrogen_bonds_accepted": 0, "angle_from_the_leaving_atom": 105}, {"atoms": "Si2–O4", "group": "OH", "length_ang": 1.604, "bond_order": 0.83, "charge": -0.94, "hydrogen_bonds_accepted": 0, "angle_from_the_leaving_atom": 106}]}, {"point": "saddle 1", "what": "Between the two ends of its descents, Si2–Cl6 forms.", "unstable_mode_per_cm": "93i", "that_mode_mostly_changes": ["Si2–Cl6"], "free_energy_at_25_C_kJ_per_mol": {"ωB97M-V": -3.5, "PBE0-D3(BJ)": -0.7, "r²SCAN-D4": 0.9, "LC-ωPBE-D3(BJ)": -0.1, "CCSD(T)": -5.7, "ωB97M-V in C-PCM": -10.5}, "energy_without_thermal_terms_by_ωB97M-V_kJ_per_mol": -67.2, "centre": "Si2", "centre's_charge": 1.82, "centre's_neighbours": [{"atoms": "Si2–N5", "group": "NH₃, which leaves", "length_ang": 1.88, "bond_order": 0.5, "charge": -0.78, "hydrogen_bonds_accepted": 0}, {"atoms": "Si2–O1", "group": "OH", "length_ang": 1.644, "bond_order": 0.76, "charge": -0.91, "hydrogen_bonds_accepted": 0, "angle_from_the_leaving_atom": 92}, {"atoms": "Si2–O3", "group": "OH", "length_ang": 1.623, "bond_order": 0.79, "charge": -0.94, "hydrogen_bonds_accepted": 0, "angle_from_the_leaving_atom": 99}, {"atoms": "Si2–O4", "group": "OH", "length_ang": 1.655, "bond_order": 0.71, "charge": -0.88, "hydrogen_bonds_accepted": 1, "angle_from_the_leaving_atom": 92}, {"atoms": "Si2–Cl6", "group": "Cl", "length_ang": 2.609, "bond_order": 0.35, "charge": -0.7, "hydrogen_bonds_accepted": 0, "angle_from_the_leaving_atom": 173}]}, {"point": "intermediate 1", "what": "an adduct", "molecules": "SiH₆NO₃Cl + 3 H₂O", "free_energy_at_25_C_kJ_per_mol": {"ωB97M-V": -12.2, "PBE0-D3(BJ)": -10.1, "r²SCAN-D4": -7.8, "LC-ωPBE-D3(BJ)": -11.3, "CCSD(T)": -16.7, "ωB97M-V in C-PCM": -16.8}, "energy_without_thermal_terms_by_ωB97M-V_kJ_per_mol": -77.4, "centre": "Si2", "centre's_charge": 1.79, "centre's_neighbours": [{"atoms": "Si2–N5", "group": "NH₃, which leaves", "length_ang": 1.881, "bond_order": 0.49, "charge": -0.78, "hydrogen_bonds_accepted": 0}, {"atoms": "Si2–O1", "group": "OH", "length_ang": 1.658, "bond_order": 0.71, "charge": -0.88, "hydrogen_bonds_accepted": 1, "angle_from_the_leaving_atom": 91}, {"atoms": "Si2–O3", "group": "OH", "length_ang": 1.649, "bond_order": 0.75, "charge": -0.91, "hydrogen_bonds_accepted": 0, "angle_from_the_leaving_atom": 91}, {"atoms": "Si2–O4", "group": "OH", "length_ang": 1.658, "bond_order": 0.71, "charge": -0.88, "hydrogen_bonds_accepted": 1, "angle_from_the_leaving_atom": 91}, {"atoms": "Si2–Cl6", "group": "Cl", "length_ang": 2.434, "bond_order": 0.47, "charge": -0.62, "hydrogen_bonds_accepted": 0, "angle_from_the_leaving_atom": 180}]}, {"point": "saddle 2", "what": "Between the two ends of its descents, Si2–N5 breaks.", "unstable_mode_per_cm": "131i", "that_mode_mostly_changes": ["Si2–N5"], "free_energy_at_25_C_kJ_per_mol": {"ωB97M-V": 17.3, "PBE0-D3(BJ)": 24.5, "r²SCAN-D4": 23.2, "LC-ωPBE-D3(BJ)": 21.4, "CCSD(T)": 14.3, "ωB97M-V in C-PCM": 15.6}, "energy_without_thermal_terms_by_ωB97M-V_kJ_per_mol": -32.0, "centre": "Si2", "centre's_charge": 1.76, "centre's_neighbours": [{"atoms": "Si2–N5", "group": "NH₃, which leaves", "length_ang": 2.608, "bond_order": 0.16, "charge": -0.83, "hydrogen_bonds_accepted": 0}, {"atoms": "Si2–O1", "group": "OH", "length_ang": 1.637, "bond_order": 0.74, "charge": -0.9, "hydrogen_bonds_accepted": 1, "angle_from_the_leaving_atom": 78}, {"atoms": "Si2–O3", "group": "OH", "length_ang": 1.643, "bond_order": 0.75, "charge": -0.91, "hydrogen_bonds_accepted": 0, "angle_from_the_leaving_atom": 80}, {"atoms": "Si2–O4", "group": "OH", "length_ang": 1.623, "bond_order": 0.78, "charge": -0.93, "hydrogen_bonds_accepted": 0, "angle_from_the_leaving_atom": 82}, {"atoms": "Si2–Cl6", "group": "Cl", "length_ang": 2.141, "bond_order": 0.74, "charge": -0.45, "hydrogen_bonds_accepted": 0, "angle_from_the_leaving_atom": 176}], "other_imaginary_modes_counted_as_real_per_cm": ["87i", "7i"]}, {"point": "the products' complex", "molecules": "SiH₂O₃Cl⁻ + NH₄⁺ + 3 H₂O", "free_energy_at_25_C_kJ_per_mol": {"ωB97M-V": -7.4, "PBE0-D3(BJ)": -12.0, "r²SCAN-D4": -13.2, "LC-ωPBE-D3(BJ)": -9.8, "CCSD(T)": -10.5, "ωB97M-V in C-PCM": -9.0}, "energy_without_thermal_terms_by_ωB97M-V_kJ_per_mol": -68.2, "centre": "Si2", "centre's_charge": 1.74, "centre's_neighbours": [{"atoms": "Si2–N5", "group": "NH₄, which leaves", "length_ang": 3.644, "bond_order": 0, "charge": -0.62, "hydrogen_bonds_accepted": 0}, {"atoms": "Si2–O1", "group": "O", "length_ang": 1.578, "bond_order": 0.98, "charge": -1.09, "hydrogen_bonds_accepted": 2}, {"atoms": "Si2–O3", "group": "OH", "length_ang": 1.638, "bond_order": 0.74, "charge": -0.94, "hydrogen_bonds_accepted": 0}, {"atoms": "Si2–O4", "group": "OH", "length_ang": 1.649, "bond_order": 0.72, "charge": -0.92, "hydrogen_bonds_accepted": 0}, {"atoms": "Si2–Cl6", "group": "Cl", "length_ang": 2.126, "bond_order": 0.74, "charge": -0.45, "hydrogen_bonds_accepted": 0}]}], "barrier": {"at_25_C_kJ_per_mol": {"ωB97M-V": 43.5, "PBE0-D3(BJ)": 55.8, "r²SCAN-D4": 53.1, "LC-ωPBE-D3(BJ)": 47.3, "CCSD(T)": 44.8, "ωB97M-V in C-PCM": 48.8}, "range_over_the_methods_kJ_per_mol": 12.3, "that_range_as_percent_of_ωB97M-V's_barrier": 28, "by_ωB97M-V_it_runs": "from the reactants' complex to saddle 2", "its_parts_by_ωB97M-V_kJ_per_mol": {"energy_in_a_vacuum": 53.5, "the_continuum": 5.2, "zero_point_energy": -8.8, "thermal_enthalpy": 4.4, "minus_T_times_entropy": -10.9}, "the_same_rise_by_the_structures'_B3LYP-D4_kJ_per_mol": 60.6}, "rates": [{"celsius": 25, "barrier_by_ωB97M-V_kJ_per_mol": 43.5, "log10_of_the_rate_per_second_with_1_mol_per_L_of_etchant_with_its_parts_together": {"ωB97M-V": 5.2, "PBE0-D3(BJ)": 3.0, "r²SCAN-D4": 3.5, "LC-ωPBE-D3(BJ)": 4.5, "CCSD(T)": 4.9, "ωB97M-V in C-PCM": 4.2}}, {"celsius": 80, "barrier_by_ωB97M-V_kJ_per_mol": 41.8, "log10_of_the_rate_per_second_with_1_mol_per_L_of_etchant_with_its_parts_together": {"ωB97M-V": 6.7, "PBE0-D3(BJ)": 4.9, "r²SCAN-D4": 5.3, "LC-ωPBE-D3(BJ)": 6.1, "CCSD(T)": 6.5, "ωB97M-V in C-PCM": 5.9}}], "another_path": {"mechanism": "direct: no adduct of the new group was found to lie on the path", "points": ["the reactants' complex", {"point": "saddle 3", "what": "Between the two ends of its descents, Si2–Cl6 forms and Si2–N5 breaks.", "unstable_mode_per_cm": "69i", "that_mode_mostly_changes": ["Si2–N5"], "free_energy_at_25_C_kJ_per_mol": {"ωB97M-V": 23.9, "PBE0-D3(BJ)": 31.0, "r²SCAN-D4": 29.2, "LC-ωPBE-D3(BJ)": 28.3, "CCSD(T)": 19.8, "ωB97M-V in C-PCM": 19.6}, "energy_without_thermal_terms_by_ωB97M-V_kJ_per_mol": -20.0, "centre": "Si2", "centre's_charge": 1.78, "centre's_neighbours": [{"atoms": "Si2–N5", "group": "NH₃, which leaves", "length_ang": 2.903, "bond_order": 0.09, "charge": -0.85, "hydrogen_bonds_accepted": 0}, {"atoms": "Si2–O1", "group": "OH", "length_ang": 1.613, "bond_order": 0.8, "charge": -0.93, "hydrogen_bonds_accepted": 0, "angle_from_the_leaving_atom": 78}, {"atoms": "Si2–O3", "group": "OH", "length_ang": 1.626, "bond_order": 0.75, "charge": -0.9, "hydrogen_bonds_accepted": 1, "angle_from_the_leaving_atom": 77}, {"atoms": "Si2–O4", "group": "OH", "length_ang": 1.639, "bond_order": 0.74, "charge": -0.91, "hydrogen_bonds_accepted": 0, "angle_from_the_leaving_atom": 74}, {"atoms": "Si2–Cl6", "group": "Cl", "length_ang": 2.126, "bond_order": 0.76, "charge": -0.44, "hydrogen_bonds_accepted": 0, "angle_from_the_leaving_atom": 176}], "other_imaginary_modes_counted_as_real_per_cm": ["90i"]}, "the products' complex"], "barrier_at_25_C_kJ_per_mol": {"ωB97M-V": 50.1, "PBE0-D3(BJ)": 62.2, "r²SCAN-D4": 59.1, "LC-ωPBE-D3(BJ)": 54.2, "CCSD(T)": 50.3, "ωB97M-V in C-PCM": 52.8}}, "net_reaction": {"about": "That bond's reaction with the neutral reagent, between separate molecules in the continuum with no explicit water, each at 1 mol/L but for water, which is pure. Against eight measured equilibria, ωB97M-V's net reactions are 28 kJ/mol (109%) too favourable for the four in which HF replaces a borate's OH, and 6 (47%) off on average for the rest.", "smiles": "Cl + N[Si](O)(O)O >> N + O[Si](O)(O)Cl", "free_energy_at_25_C_kJ_per_mol": {"ωB97M-V": -34.6, "PBE0-D3(BJ)": -37.6, "r²SCAN-D4": -37.9, "LC-ωPBE-D3(BJ)": -33.1, "CCSD(T)": -34.6, "ωB97M-V in C-PCM": -34.8}, "energy_without_thermal_terms_by_ωB97M-V_kJ_per_mol": -38.4}, "starts_in_the_search": 9419, "series": ["Si–NH₂, with NH₂ or OH on the centre, in which what changes is the number of OH groups on the centre", "Si(OH)₃ bound to N, in which what changes is the group that leaves", "M(OH)₃–NH₂, in which what changes is the element M", "Si(OH)₃–NH₂ with each etchant"], "structures_ang": {"the separate cluster": ["N -0.417 1.092 0.897", "Si 0.075 -0.104 -0.197", "O 1.586 -0.743 -0.027", "O -1.065 -1.280 -0.042", "O 0.206 0.508 -1.717", "H -0.840 0.843 1.788", "H 0.068 1.985 0.951", "H 1.810 -1.150 0.822", "H -0.874 -2.156 -0.409", "H -0.549 1.004 -2.066"], "the reactants' complex": ["O -2.642 -2.124 0.653", "Si -1.379 -1.195 0.245", "O -1.499 0.156 1.106", "O 0.003 -2.011 0.261", "N -1.630 -0.687 -1.502", "Cl 0.790 1.218 -2.286", "O 2.225 -0.770 -0.262", "O 2.328 0.930 1.903", "O 0.193 2.146 0.622", "H -2.656 -3.067 0.433", "H -0.885 0.932 0.960", "H 0.891 -1.555 0.069", "H -1.635 -1.485 -2.152", "H -2.517 -0.185 -1.647", "H 0.398 2.023 -0.338", "H 2.370 -0.187 0.524", "H 1.927 -0.152 -0.967", "H 3.107 1.505 1.955", "H 1.611 1.500 1.540", "H -0.862 -0.044 -1.830", "H -0.137 3.054 0.714"], "saddle 1": ["O -0.487 -2.277 -2.039", "Si -0.220 -1.480 -0.627", "O 1.263 -1.556 0.029", "O -1.497 -0.966 0.293", "N -0.079 0.179 -1.502", "Cl -0.723 -3.792 0.473", "O 2.634 0.662 0.583", "O -1.548 1.329 1.889", "O 0.486 2.313 0.398", "H -0.667 -3.224 -1.923", "H 1.776 -0.721 0.229", "H -1.870 -1.678 0.840", "H 0.113 0.980 -0.868", "H -0.941 0.410 -2.010", "H 1.933 1.358 0.605", "H 0.672 0.175 -2.201", "H 0.451 3.265 0.220", "H -1.613 0.519 1.333", "H -2.405 1.771 1.793", "H 2.992 0.628 1.483", "H -0.272 2.106 1.003"], "intermediate 1": ["O -1.662 -0.239 0.480", "Si -0.478 0.506 1.371", "O -0.432 0.310 3.008", "O 0.592 1.531 0.628", "N 0.684 -0.954 1.133", "Cl -1.980 2.397 1.676", "O 1.329 -1.541 -1.639", "O -1.434 -1.634 -1.940", "O 2.028 1.147 -1.745", "H -2.495 0.254 0.425", "H -0.962 0.943 3.516", "H 0.311 2.459 0.607", "H 1.576 -0.804 1.616", "H 0.289 -1.816 1.525", "H 1.595 -0.611 -1.820", "H 0.918 -1.163 0.138", "H 0.379 -1.588 -1.889", "H 1.525 1.331 -0.921", "H -1.805 -1.068 -2.633", "H 1.586 1.672 -2.429", "H -1.565 -1.132 -1.105"], "saddle 2": ["O -0.958 -0.079 0.366", "Si -0.250 -1.424 -0.243", "O 0.102 -2.653 0.788", "O 0.757 -1.198 -1.497", "N 1.719 -0.334 1.076", "Cl -1.893 -2.390 -1.218", "O -3.606 0.293 0.316", "O 0.036 2.413 -0.307", "O 1.893 1.198 -1.909", "H -1.951 0.003 0.335", "H 0.857 -2.485 1.372", "H 1.232 -0.329 -1.610", "H 1.589 -0.270 2.089", "H 2.644 -0.740 0.920", "H 0.381 2.845 0.489", "H -3.967 0.389 1.212", "H -4.092 -0.456 -0.065", "H -0.344 1.560 0.009", "H 1.762 0.627 0.730", "H 1.308 1.747 -1.329", "H 2.780 1.283 -1.527"], "the products' complex": ["O -0.697 -1.461 0.102", "Si 0.815 -1.817 0.378", "O 1.659 -0.742 1.280", "O 1.115 -3.235 1.163", "N -1.636 0.672 1.416", "Cl 1.827 -1.979 -1.484", "O -1.356 -0.028 -2.022", "O 0.910 1.835 0.826", "O 0.569 1.881 -1.851", "H -1.337 -0.236 0.927", "H 1.462 0.218 1.137", "H 0.700 -4.036 0.811", "H -1.870 0.496 2.398", "H -2.449 1.084 0.946", "H -1.299 -0.576 -2.818", "H -0.830 1.324 1.357", "H -0.119 1.174 -1.977", "H 1.434 2.587 1.137", "H 0.843 1.928 -0.164", "H -1.103 -0.633 -1.261", "H 1.360 1.545 -2.300"], "saddle 3": ["O -1.717 -0.112 -1.206", "Si -1.372 0.360 0.297", "O -0.048 -0.361 0.907", "O -1.498 1.967 0.597", "N 0.773 1.607 -1.210", "Cl -2.993 -0.420 1.431", "O 0.158 -1.134 -2.807", "O 0.489 -0.271 3.505", "O 1.838 -1.573 -0.693", "H -1.000 -0.445 -1.817", "H 0.136 -0.309 1.888", "H -2.222 2.251 1.175", "H 1.261 2.246 -0.579", "H 0.472 2.164 -2.012", "H 1.472 0.948 -1.557", "H 0.828 -1.392 -2.123", "H -0.165 -1.970 -3.176", "H -0.284 -0.505 4.043", "H 0.734 0.620 3.802", "H 1.935 -2.496 -0.414", "H 1.204 -1.174 -0.051"]}, "run_times": ["search by a learned potential (OrbMol-v2) plus a model of solvation, 2 runs (11 to 21 atoms): 124 to 1,228 s each on 16 vCPUs (AMD EPYC).", "convergence of saddles, with the descents to their ends, by B3LYP-D4 in C-PCM water, in PySCF, 5 runs (21 atoms): 318 to 662 s each on 8 vCPUs (AMD EPYC).", "relaxation of the lowest candidates by B3LYP-D4 in C-PCM water, in PySCF, 3 runs (21 atoms): 233 to 245 s each on 8 vCPUs (AMD EPYC).", "vibrations by B3LYP-D4 in C-PCM water, in PySCF, 6 runs (21 atoms): 249 to 452 s each on 16 vCPUs (AMD EPYC, Intel Xeon).", "search by a learned potential (OrbMol-v2) plus a model of solvation, 4 runs (2 to 10 atoms): 9 to 237 s each on 4 vCPUs (AMD EPYC, Intel Xeon).", "relaxation of the lowest candidates by B3LYP-D4 in C-PCM water, in PySCF, 5 runs (2 to 11 atoms): 16 to 324 s each on 4 vCPUs (AMD EPYC, Intel Xeon).", "vibrations by B3LYP-D4 in C-PCM water, in PySCF, 5 runs (2 to 11 atoms): 7 to 170 s each on 4 vCPUs (AMD EPYC).", "def2-TZVPD single points in PySCF, in four functionals in SMD water, and in ωB97M-V also in C-PCM and a vacuum, 11 runs (2 to 21 atoms): 9 to 475 s each on 4 vCPUs (AMD EPYC, Intel Xeon)."]}